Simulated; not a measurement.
{"formula": "PuI3", "space_group": "R-3", "property": "refractive index and optical absorption", "method": {"name": "r²SCAN+rVV10 by independent particles, moved to HSE06's gap, without excitons, local fields, phonons or spin–orbit coupling", "program": "dft", "known_error": "We have no test on magnets, and in our tests on 54 other crystals with direct gaps over 1.2 eV, it missed the refractive index measured below the gap by 3% on average."}, "notes": ["Spin–orbit coupling, which is left out, splits a partly filled f shell, and may change the gap and this spectrum markedly.", "The onsets share the error of HSE06's gap. We have no test on such magnets, and in our tests on four magnetic dioxides of actinides HSE06 missed the measured gap by 0.3 eV on average.", "The remaining notes are on the crystal's structure and ground state.", "A partly filled 5f shell has several states in r²SCAN, and a calculation can end in one that is up to 0.1 eV per atom above the lowest, with another gap and another ranking of the magnetic orders.", "r²SCAN puts the filled 5f levels of plutonium too high and the empty ones too low, so the real gap may be much wider than r²SCAN's, as it was by 1.5 to 2 eV in our tests of three dioxides.", "With spin–orbit coupling a gap in r²SCAN+rVV10 is usually too narrow, so it needn't be nearer the real one than the gap without.", "r²SCAN+rVV10 can choose the wrong magnetic order, or give one to a crystal that really has none."], "caution": "Some of these results are doubtful; see the notes after them.", "structure": {"cell": {"a": 7.703, "c": 20.757}, "sites": [["Pu", "6c", 0, 0, 0.1663], ["I", "18f", 0.001, 0.3394, 0.4151]], "relaxed_in": "r²SCAN+rVV10", "starting_structure": "a calculated one from the Alexandria database"}, "values": {"refractive_index_at_long_wavelengths": 2.01, "electronic_permittivity": 4.06, "refractive_index_at_589_nm": 2.09, "refractive_index_at_589_nm_by_polarisation": {"across c": 2.12, "along c": 2.03}, "birefringence_at_long_wavelengths": 0.072, "birefringence_at_589_nm": 0.104, "abbe_number": null, "onset_of_direct_absorption_at_1_per_μm_eV": 2.84, "onset_above_band_gap_eV": 0.12, "onset_of_direct_absorption_at_10_per_μm_eV": 3.97, "direct_absorption_at_589_nm_per_μm": 0, "efficiency_of_an_ideal_solar_cell_0.5_μm_thick_by_direct_absorption_percent": 5.5}, "ground_state": {"method": "r²SCAN+rVV10", "program": "dft", "energy_above_hull_meV_per_atom": 9, "magnetic_order": "antiferromagnetic"}, "notes_on_the_results": {"notes": ["Every transition is moved up by 1.76 eV, which makes the least direct gap 2.73 eV, as in HSE06. That is also its band gap.", "The transition across r²SCAN+rVV10's least direct gap is forbidden or nearly so: its Kane energy 2|p|²/m is under 0.01 eV. No transition at that point up to 3.0 eV higher has a mean Kane energy of 1 eV.", "Some polarisation reaches 1 per μm at 2.82 eV, and each has done so by 3.31 eV. But they don't all reach it at once until 3.88 eV. By axis, it is first reached at 2.84 eV across c and 2.91 eV along c.", "Up to 10 eV, the mean ε₂, smoothed by 0.1 eV, has 6 peaks, of which the lowest in energy and the most prominent are 0.43 at 2.9 eV, 4.0 at 6.2 eV, 4.4 at 7.9 eV and 6.4 at 9.7 eV.", "The mean index rises by 0.0722 from 656 to 486 nm, for an Abbe number of 15.1, which doesn't count, since the crystal absorbs at or near those wavelengths.", "Sunlight (AM1.5G) offers 3.7 mA/cm² above the band gap of 2.73 eV, of which a film 500 nm thick on a mirror, with no reflection at its front, absorbs 2.5. With only the radiative loss of a perfect absorber with that gap, a film's efficiency would be 5.5%. That is as uncertain as the absorption near the edge.", "The shift exceeds the gap that it corrects, so the strength of the absorption near the edge is uncertain. Where that absorption is strong, the index is uncertain too, even at long wavelengths. In a magnet one shift for all transitions is crude, and those within an ion's own shell, which colour many such crystals, are missing. Its magnetic order, with its orbitals, has less symmetry than the given structure, and so adds to any difference between polarisations. Domains, or warmth, would average that part out. Local fields would lower the index and the absorption most for light polarised perpendicular to its layers. In our tests on four layered semiconductors, that index less the one within the layers was 0.2 to 0.6 too high, so a large birefringence may be half the real one, and a small one many times too small or of the wrong sign. With Pu, spin–orbit coupling could lower the edge by anything from almost nothing to about 1.2 eV, and no value from this spectrum is corrected for that. If p, d or f levels of Pu and I form a band edge, spin–orbit coupling mixes them, which can brighten a weak or forbidden transition, though not one that parity forbids, and can shrink the spread between polarisations. r²SCAN+rVV10 misplaces the f levels of Pu, so the transitions from or to them are unreliable.", "The order of its spins splits polarisations that the given structure makes alike, so the spread of the onsets is unsure, and the birefringence may owe something to that order.", "The remaining notes are on the crystal's structure and ground state.", "The crystal lies 9 meV per atom above another structure of this formula, one from the Materials Project in space group Cmcm.", "The ground state's moments on plutonium are the spins alone, without the orbital moments that spin–orbit coupling brings. The real moments on plutonium, and their order, may be quite different, or they may vanish.", "In its magnetic order, a distortion strains the crystal by up to 0.6% and shifts atoms by up to 0.02 Å, which is averaged out in the structure that is given.", "The ground state's band edges weren't searched for again with spin–orbit coupling, so its gap with that may be too wide."]}, "run_times": {"this_property": ["HSE06 single point with band energies, 2 runs (16 atoms, 12 k-points, bands at 6 k-points, spin-polarised): 22 min to 1.9 h each on 32 vCPUs (Intel Xeon).", "PBEsol+U single point, with its SCF unconverged (16 atoms, 4 k-points, spin-polarised): 1.8 min on 4 vCPUs (Intel Xeon).", "PBEsol+U single point, 2 runs (16 atoms, 4 k-points, spin-polarised): 37 s to 6.7 min each on 4 vCPUs (Intel Xeon).", "PBEsol+U search for the lowest filling of the orbitals (16 atoms, 4 k-points, spin-polarised, light settings): 8.6 min on 4 vCPUs (Intel Xeon).", "r²SCAN+rVV10 single point with independent-particle optics, 2 runs (16 atoms, 64 k-points, spin-polarised): 4.8 min (1 k-point for the optics, 78 empty bands) and 71 min (165 empty bands, k·p interpolation between the k-points) on 16 vCPUs (Intel Xeon).", "Together these used 93 vCPU-hours."]}}